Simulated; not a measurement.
{"formula": "Hg3SeS2", "space_group": "Cc", "property": "lattice thermal conductivity", "of": {"temperature_K": 300}, "method": {"name": "the phonons' Boltzmann equation with three-phonon, four-phonon and isotope scattering but none by electrons, and wave-like tunnelling between branches, on forces from r²SCAN+rVV10", "program": "The DFT code, phono3py 4.13 and FourPhonon 1.3, with our own scripts for the force constants", "known_error": "In our tests near 300 K, some in PBEsol, crystals that were too anharmonic for this method or had imaginary modes came out at 0.3 to 4 times the measured value."}, "notes": ["Se and S are ordered here on sites with like surroundings, over which a real sample may mix them at random. The conductivity is the ordered model's. Scattering by disorder is left out, so the disordered alloy's may be several times lower, above all where it mixes unlike masses.", "An element's sites are numbered in the order in which the structure lists them.", "The supercells' electrons are smeared by 0.2 eV, which weakens any anomaly that comes from the Fermi surface.", "Wavevectors q are in the reciprocal axes of the conventional cell. After ≡ comes the shortest equivalent one.", "The values leave out spin–orbit coupling."], "caution": "Some of these results are doubtful; see the notes after them.", "structure": {"cell": {"a": 7.319, "b": 12.686, "c": 7.314, "beta": 109.46}, "sites": [["Hg", "4a", 0, 0.0821, 0], ["Hg", "4a", 0.0131, 0.2441, 0.5035], ["Hg", "4a", 0.0138, 0.4093, 0.0145], ["Se", "4a", 0.3844, 0.0843, 0.1299], ["S", "4a", 0.3835, 0.2535, 0.632], ["S", "4a", 0.3836, 0.4171, 0.1302]], "relaxed_in": "r²SCAN+rVV10", "starting_structure": "a calculated one from the Alexandria database"}, "values": {"conductivity_W_per_m_K": null}, "ground_state": {"method": "r²SCAN+rVV10", "program": "dft", "energy_above_hull_meV_per_atom": 38, "magnetic_order": "none"}, "notes_on_the_results": {"notes": ["The conductivity isn't settled, since at 300 K the calculated widths of its phonons are on average 24.9% of their frequencies, counting none as over 100%, and we trust this perturbation theory only up to 8%. Without four-phonon scattering, whose calculated rates are unsure once they are so high, the mean width would be 8.0%. The fitted force constants give no imaginary phonon.", "The solution itself came to 0.34 W/(m K), as a mean over directions. That and the figures below may be far off, and count as no values. In our tests, crystals that were too anharmonic mostly came out at 0.4 to 0.9 times their measured conductivities, but CuI at 4 times. The force constants were fitted to the forces in 142 randomly displaced supercells, without the long-range forces of Born charges, which need a gap.", "By direction, the solution came to 0.33 W/(m K) along a, 0.33 along b and 0.34 along c.", "In r²SCAN+rVV10 the crystal has no gap, or one of under 0.1 eV. Heat that electrons carry, which is most of a good metal's, is left out, and so is their scattering of phonons. In our test, InAs, InSb and black phosphorus, whose calculated gaps are under 0.1 eV, came within 13% of their measured conductivities. Cu, TiC and θ-TaN came within 15% of the lattice's part in published calculations that have that scattering, but W was 4 times as high. Al was about 2 to 3.5 times as high as published even without it. TiN, HfN, TaC and NbC, which were checked for their high values, were 4 to 9 times as high as published lattice parts.", "The heat capacity is 1.48 MJ/(m³ K). In displacements as large as classical thermal motion's, the cubic forces are 28% of the harmonic ones. The strongest bonds set that figure, which says little of a loosely held atom. Over all the modes, most of which carry little heat, the phonons' widths are on average 24.9% of their frequencies, and would be 8.0% without four-phonon scattering. Four-phonon collisions make 53% of the scattering of those that carry the heat.", "Half of the heat is carried by phonons below 63 cm⁻¹, and nine tenths below 90, in a spectrum that reaches 278 and whose widest gap runs from 98 to 137. Half is carried by free paths of over 1.9 nm, in modes that hold 2.6% of the heat capacity. Half is carried by phonons that are faster than 1.3 km/s, and half by those that live longer than 1.3 ps. These medians follow whichever modes still carry the heat, so more scattering can raise them.", "By frequency, in steps of 20 cm⁻¹ from zero, the shares of the heat are 15, 10, 19, 30, 19, 0, 0 and 2%, with 4% above 160. By branch, counted from the lowest at each wavevector, the first 6 carry 7, 6, 1, 1, 1 and 1%, and the other 30 together 84%.", "These are the 8 modes with the largest shares of the heat on this mesh of 810 wavevectors, each with its number of equivalent wavevectors, its frequency, speed and lifetime, and their joint share: branch 1 at q = (1/9, 1/5, 0), ×4, 8 cm⁻¹, 1.5 km/s, 6.3 ps, 1.0%; branch 2 at q = (0, 1/5, 0), ×2, 8 cm⁻¹, 1.4 km/s, 11 ps, 0.9%; branch 1 at q = (0, 0, 1/9), ×2, 5 cm⁻¹, 1.3 km/s, 12 ps, 0.8%; branch 2 at q = (1/9, 1/5, 0), ×4, 10 cm⁻¹, 1.2 km/s, 6.8 ps, 0.8%; branch 1 at q = (0, 1/5, 1/9), ×4, 8 cm⁻¹, 1.4 km/s, 5.0 ps, 0.8%; branch 2 at q = (1/9, 0, 0), ×2, 6 cm⁻¹, 1.1 km/s, 15 ps, 0.8%; branch 1 at q = (1/9, 0, −1/9), ×2, 9 cm⁻¹, 1.4 km/s, 8.7 ps, 0.7%; branch 1 at q = (1/9, 0, 0), ×2, 5 cm⁻¹, 1.3 km/s, 9.3 ps, 0.6%. The modes nearest Γ also stand for the longer waves that the mesh misses, so their shares, and those of the lowest frequencies, depend on the mesh. The four-phonon rates are sampled at random, so the lifetime and share of a mode that is scattered mostly that way can be far off.", "It would be 91% higher without four-phonon scattering, the same with one isotope of each element, and the same by relaxation times, which treat every collision as resisting the flow. Tunnelling between modes gives 59% of it, or 0.20 W/(m K), which is left out of the shares of the heat above. In grains of 100 nm, whose walls scatter every phonon, it is 0.33 W/(m K), or 97% as much. Of the heat in those grains, tunnelling aside, half is carried below 63 cm⁻¹ and nine tenths below 90, and the lowest three branches carry 12%. With the bulk crystal's tunnelling, the conductivity within such a grain is 0.33 W/(m K) along a, 0.33 along b and 0.34 along c. Tunnelling isn't calculated again for the mean values without four-phonon scattering, with one isotope of each element and in grains, but is held at 0.20 W/(m K).", "By the fitted force constants, the lowest optical mode at Γ is 17 cm⁻¹, with 87% of its kinetic energy on Hg (52% on Hg1 and 31% on Hg3) and 12% on Se; and the lowest mode of the waves that double the cell, at the zone-boundary point q = (1, 0, 0) ≡ (0, 1, 0), is 10 cm⁻¹, moving the atoms mostly along b, with 90% of its kinetic energy on Hg (33% on Hg3 and 33% on Hg1). Under 40 cm⁻¹ the fit can be off by tens of cm⁻¹, and can hide a weak instability.", "At 300 K its phonons are strongly damped. Heat then also shifts their frequencies, which is left out, and can change the value by a third or more. This cell is nearly made up of copies of a smaller one, whose branches it folds together, so tunnelling's share isn't settled. In our test, on structures that a learned potential relaxed and with its forces, practically pure MgO, Si and AlN in cells of 16 to 64 atoms got 11 to 25% less conductivity than in their own cells, and up to 22% of it counted as tunnelling, against under 1%.", "Its harmonic spectrum, by frozen waves, leaves it unsettled whether any mode is imaginary.", "The remaining notes are on the crystal's structure and ground state.", "The ground state's bands, in r²SCAN+rVV10, touch or overlap only slightly, and that functional can close a real gap."]}, "run_times": {"this_property": ["Drawing of randomly displaced supercells: 1 s on 4 vCPUs (Intel Xeon).", "r²SCAN+rVV10 single point, 146 runs: from 17 s (36 atoms, 16 k-points) to 2.3 min (60 atoms, 36 k-points) on 16 vCPUs (AMD EPYC), summing to 1.8 h.", "phono3py and FourPhonon, phonon Boltzmann transport with three-phonon scattering and randomly sampled four-phonon processes, after a fit of force constants to given forces (12 atoms, 810 three-phonon q-points): 16 min on 16 vCPUs (Intel Xeon).", "Together these used 34 vCPU-hours."]}}